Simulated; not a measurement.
{"material": "amorphous Si₈₈B₁₂ oxide", "nominal_atomic_percent": {"B": 4.08, "O": 65.99, "Si": 29.93}, "how_its_cells_were_made": "The learned potential PET-MAD-S 1.6 cooled 6 melts of about 100 atoms (starting temperature 4300 to 4500 K) at 120 K/ps, with its pressure corrected to DFT's, to 45% of their starting temperature, and then to 300 K in a few ps. VASP, in r²SCAN+rVV10 without spin, then relaxed each glass's atoms and volume at 0 K. Springs kept the hot anions from pairing. So fast a quench leaves more disorder than a real glass has, and the composition may really crystallise or unmix.", "caution": "Some of these results are doubtful; see the notes after them.", "cells": 6, "density": {"method": "The volume that VASP's r²SCAN+rVV10 gave after the learned potential's quench.", "known_error": "It was 4% from the measured density (root mean square) in 45 oxide glasses and dense films.", "caution": "Some of these results are doubtful; see the notes after them.", "g_per_cm3": 2.11, "notes_on_the_results": {"caution": ["In cells 2 and 5, 11 to 12% of the volume lies over 2.2 Å from any atom, where silica's cells have under 10%. Such holes can put the density, the conductivity and the dielectric constants far under a dense film's."]}}, "thermal_conductivity": {"method": "Calculated by the harmonic theory of Allen and Feldman, in r²SCAN+rVV10 without spin, by our plane-wave PAW DFT code. That relaxed each cell's atoms again at its volume, to 0.003 eV/Å, and found its force constants by perturbation theory, at 500 eV and Γ. They were interpolated to 4×4×4 wavevectors, with the long-ranged forces of the Born charges. A mode's diffusivity sums its couplings to the others by the heat flux, and we gave that sum's delta function a Gaussian's standard deviation of 1.5 to 1.6 meV, which is four spacings of the lower half of the modes. The modes have Bose–Einstein statistics, and the structure is frozen at every temperature. Anharmonicity, the long free paths of sound waves, any electrons' heat and a film's interfaces are left out.", "known_error": "It usually reads low, and it failed its check on films. For about 55 bulk oxide glasses at room temperature, it gave a median 0.8 of the measured value, and 0.65 to 1.1 for eight in ten. About a quarter of those were measured as diffusivities, which we multiplied by our own heat capacities. For 19 oxide and nitride films the median was 0.8 too, but that range was 0.5 to 1.6, and it predicted the changes between one laboratory's films no better than assuming none. In–Zn and In–Ga–Zn oxides read 0.45 to 0.75, and no oxide of Hf or Zr could be checked. Other temperatures are nearly unchecked, and the cold values can be much lower still, as Si₃N₄'s was at 100 K.", "numerical_tests": "In tests on three to fourteen oxide cells each, other k-points, a higher cutoff or HSE06 moved the value at 300 K by under 2%. Twice the atoms moved Al₂O₃'s by 2%, and SiO₂'s by −1 ± 8%. VASP's force constants, with our own sum, agreed within 3% in two cells.", "at_300_k_w_per_m_k": 0.842, "its_standard_error_over_the_cells": 0.03, "by_cell_at_300_k_w_per_m_k": {"1": 0.788, "2": 0.747, "3": 0.839, "4": 0.842, "5": 0.91, "6": 0.929}, "thermal_diffusivity_at_300_k_mm2_per_s": 0.538, "by_temperature_w_per_m_k": {"100 K": 0.42, "150 K": 0.582, "200 K": 0.696, "250 K": 0.779, "300 K": 0.842, "400 K": 0.93, "500 K": 0.986, "600 K": 1.02}}, "minimum_thermal_conductivity": {"method": "Cahill and Pohl's formula, for comparison, with the speeds of sound from Voigt's averages of VASP's r²SCAN+rVV10 elastic constants. For those a learned potential proposed how the ions follow a strain.", "known_error": "For about 75 oxides and nitrides, the value at 300 K was a median 1.0 times the measured one, and 0.7 to 1.6 for eight in ten. Such cells' Young's moduli average about a fifth under the measured ones, so the speeds are probably a tenth low.", "longitudinal_and_transverse_speeds_km_per_s": [5.65, 3.37], "at_300_k_w_per_m_k": 0.98, "at_high_temperature_w_per_m_k": 1.1}, "thermodynamics": {"method": "Our harmonic sums over the same r²SCAN+rVV10 modes of our DFT code, at constant volume.", "known_error": "They weren't checked against measurements. They leave out anharmonicity, expansion, the glass transition and the configurational entropy.", "heat_capacity_j_per_g_k": {"100 K": 0.265, "150 K": 0.413, "200 K": 0.541, "250 K": 0.65, "300 K": 0.743, "400 K": 0.888, "500 K": 0.989, "600 K": 1.06}, "vibrational_entropy_at_300_k_j_per_k_and_mole_of_atoms": 13.8, "zero_point_energy_mev_per_atom": 108.0}, "vibrations": {"method": "Our sums over the same harmonic r²SCAN+rVV10 modes and Allen–Feldman diffusivities of our DFT code, with the cells pooled. A participation ratio is 1 where all atoms share a mode's energy equally.", "known_error": "They weren't checked against measurements. In four cells of various glasses, VASP's wavenumbers agreed within about 5 cm⁻¹ (root mean square). So small a cell describes the lowest band poorly, and overstates a localised mode's participation ratio.", "columns": ["per cent of the modes", "their mean diffusivity in mm²/s", "per cent of the conductivity at 300 K", "their mean participation ratio at Γ", "per cent of the infrared intensity at Γ, by the Born charges of every cell"], "by_wavenumber_per_cm": {"0 to 100": [6.4, 0.933, 18.9, 0.47, 0.0], "100 to 200": [10.8, 0.8, 26.5, 0.5, 0.1], "200 to 300": [11.0, 0.641, 20.1, 0.48, 0.5], "300 to 400": [12.7, 0.472, 15.3, 0.48, 3.1], "400 to 500": [11.4, 0.326, 8.3, 0.45, 9.1], "500 to 600": [5.2, 0.267, 2.6, 0.38, 2.6], "600 to 700": [5.6, 0.354, 3.0, 0.31, 2.4], "700 to 800": [6.0, 0.326, 2.4, 0.31, 3.1], "800 to 900": [7.3, 0.168, 1.2, 0.23, 6.5], "900 to 1000": [3.8, 0.052, 0.1, 0.09, 7.3], "1000 to 1100": [8.0, 0.161, 0.7, 0.18, 40.4], "1100 to 1200": [7.3, 0.255, 0.7, 0.22, 12.8], "1200 to 1300": [2.2, 0.178, 0.1, 0.1, 3.1], "1300 to 1400": [1.4, 0.146, 0.0, 0.05, 5.7], "1400 to 1500": [0.9, 0.119, 0.0, 0.04, 3.0], "2000 to 2100": [0.1, 0.011, 0.0, 0.02, 0.2]}}, "dielectric_response": {"method": "Perturbation theory in r²SCAN+rVV10 by our DFT code, on a shifted 2×2×2 mesh, with the ions' part from the harmonic modes at Γ. One soft mode can dominate that part in a cell, so these are medians over every cell.", "known_error": "These weren't themselves checked against measurements. In 356 oxide cells both constants were a median 2% above those of a method in VASP, whose static constant erred by about 25% against measured oxides. That one was 1.6 to 1.8 times too high for five of nine films with much La or Zr, and only 0.4 to 0.6 of the four highest measured constants, those of Nb₂O₅, SrTa₂O₆, LaLuO₃ and a bismuth borate.", "electronic_dielectric_constant": 2.09, "static_dielectric_constant": 3.59, "mean_born_charges_e": {"B": 2.18, "O": -1.57, "Si": 3.17}}, "notes_on_the_results": {"caution": ["In these cells, as last relaxed in r²SCAN+rVV10 by our DFT code, boron has only two neighbours within 2 Å at 1 of 24 sites. The learned potential's fast quench often leaves such atoms, which a real glass needn't have. In r²SCAN+rVV10, cells with them typically have a harmonic mode at 1,800 to 2,100 cm⁻¹, which cells without them lack."]}, "run_times": ["r²SCAN+rVV10 relaxation, perturbation theory with a field and Allen–Feldman sums in our DFT code, 6 runs (100 atoms): 399 to 829 s each on 16 vCPUs (AMD EPYC)."]}